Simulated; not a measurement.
{"formula": "LaCmV2O8", "space_group": "I-4m2", "property": "relaxed structure and formation energy", "method": {"name": "r²SCAN", "program": "dft", "known_error": "On compounds of Pa to Cm in our tests, with or without rVV10, it missed over 50 measured formation enthalpies by 0.07 to 0.08 eV per atom and 147 volumes by 2.2% on average."}, "notes": ["DFT took every step of the relaxation. No distortion of lower symmetry was looked for, except any that an order of spins or orbitals brings, so the crystal may be unstable against one.", "The values with spin–orbit coupling rest on a further run, with no atom moved and the spins started along c. All the others leave it out. With Pa to Cm we haven't tested the coupling's effect on the formation energy against measurement, and it can differ much between functionals and between programs.", "The hull is built from a list of measured and predicted phases of these elements, in the same method. Most of those were relaxed by a learned potential and then loosely by DFT, which in a few left the potential's cell as it was.", "In our tests the cohesive energies of 22 transition metals missed by 0.4 eV per atom on average, and a compound carries its elements' errors in proportion.", "In our tests the cohesive energies of Th to Cm missed by up to 1 eV per atom.", "The density takes Cm's mass number as 247.", "A label such as V1 counts that element's sites, in the structure's order.", "Our list of phases has no other structure of this formula, so none was compared.", "Nearly all the compounds of Cm from which the hull is built are copies of like elements' compounds, so a missing competing phase is likelier than usual.", "Curium has no stable isotope, so this crystal is radioactive.", "The gap in r²SCAN is typically 20 to 30% too narrow, by our tests.", "With spin–orbit coupling a gap in r²SCAN is usually too narrow, so it needn't be nearer the real one than the gap without.", "r²SCAN can choose the wrong magnetic order, or give one to a crystal that really has none."], "caution": "Some of these results are doubtful; see the notes after them.", "structure": {"cell": {"a": 7.382, "c": 6.481}, "sites": [["La", "2a", 0, 0, 0], ["Cm", "2c", 0, 0.5, 0.25], ["V", "2b", 0, 0, 0.5], ["V", "2d", 0, 0.5, 0.75], ["O", "8i", 0.1811, 0, 0.6652], ["O", "8i", 0.323, 0, 0.08]], "relaxed_in": "r²SCAN", "before_relaxation": {"source": "a guess, made by putting other elements into another crystal's structure, with its cell estimated from like compounds, by learned potentials and a fit to DFT's volumes", "space_group": "I-4m2", "cell": {"a": 7.376, "c": 6.465}, "sites": [["La", "2a", 0, 0, 0], ["Cm", "2c", 0, 0.5, 0.25], ["V", "2b", 0, 0, 0.5], ["V", "2d", 0, 0.5, 0.75], ["O", "8i", 0.1836, 0, 0.6659], ["O", "8i", 0.3229, 0, 0.0761]]}}, "values": {"formation_energy_eV_per_atom": -3.224, "energy_above_hull_meV_per_atom": 5, "cohesive_energy_eV_per_atom": 6.54, "band_gap_eV": 2.75, "gap_is_direct": true, "least_direct_gap_eV": 2.75, "density_g_per_cm3": 5.79, "volume_Å3_per_atom": 14.72, "magnetic_order": "ferromagnetic", "kind_of_order_is_decided_in_this_method": false, "net_moment_μB_per_formula_unit": 7.0, "formation_energy_with_spin_orbit_eV_per_atom": -3.217, "band_gap_with_spin_orbit_eV": 2.1, "dimensions_of_bonding": 3, "is_polar": false, "nearest_neighbours_Å": {"V–O": 1.71, "Cm–O": 2.42, "La–O": 2.44}, "neighbours": {"La": "8 O (4 at 2.44 and 4 at 2.55 Å)", "Cm": "8 O (4 at 2.42 and 4 at 2.51 Å) [distorted CmO₈ triangular dodecahedron]", "V1": "4 O at 1.71 Å [VO₄ tetrahedron, angles 103 to 113°]", "V2": "4 O at 1.71 Å [VO₄ tetrahedron, angles 100 to 115°]", "O1": "1 V at 1.71 Å, 1 Cm at 2.42 Å and 1 La at 2.55 Å", "O2": "1 V at 1.71 Å, 1 La at 2.44 Å and 1 Cm at 2.51 Å"}, "shortest_distances_of_other_pairs_Å": {"La–V": 3.24, "Cm–V": 3.24}, "lowest_mixture_of_other_formulas": [{"formula": "CmVO4", "space_group": "I4_1/amd", "share_of_atoms": 0.5, "formation_energy_eV_per_atom": -3.172, "structure_is_by_analogy": true}, {"formula": "LaVO4", "space_group": "I4_1/amd", "share_of_atoms": 0.5, "formation_energy_eV_per_atom": -3.287, "structure_is_from": "the Materials Project"}], "energy_above_that_mixture_meV_per_atom": 5}, "notes_on_the_results": {"notes": ["Another state ties with parallel spins, which are shown by convention.", "The lowest orders that were compared lie within 1 meV per magnetic atom of each other, so in this method the crystal would order only below about 10 K, if at all, unless other pairs of spins couple more strongly.", "Through its 8 O, La shares edges with 4 Cm and 2 V, and corners with 4 V. Through its 8 O, Cm shares edges with 4 La and 2 V, and corners with 4 V. Through its 4 O, V1 shares edges with 2 La, and corners with 4 Cm. Through its 4 O, V2 shares edges with 2 Cm, and corners with 4 La.", "The formation energy is relative to double hcp La, antiferromagnetic distorted double hcp Cm, bcc V and O₂ molecules.", "The LaVO₄ in the mixture lies 10 meV per atom below a measured form, which is in space group P2_1/c (COD 2300278).", "The relaxed crystal is itself among the listed phases, one built by analogy with a form of GdYV₂O₈.", "The magnetic order is undecided, since the lowest states are too close to rank with confidence.", "The gap depends on the order: in r²SCAN and on the same k-points, another state, with opposed spins and no net moment, has a gap that is 0.15 eV wider.", "The band gap is direct, at Γ. Both edges of the gap belong to the majority spin."]}, "run_times": {"relaxation_and_ground_state": ["r²SCAN single point, 7 runs (spin-polarised): from 18 s (12 atoms, 4×4×4 k-mesh, light settings) to 73 s (12 atoms, 256 k-points) on 4 vCPUs, summing to 4.8 min.", "r²SCAN single point, 4 runs (spin-polarised): from 19 s (24 atoms, 32 k-points, light settings) to 85 s (48 atoms, 4×4×4 k-mesh) on 16 vCPUs (Intel Xeon), summing to 3.4 min.", "r²SCAN relaxation (12 atoms, 45 k-points, spin-polarised, 5 steps): 71 s on 4 vCPUs (Intel Xeon).", "r²SCAN single point with band energies (12 atoms, 256 k-points, bands at 60 k-points, spin-polarised): 30 s on 16 vCPUs (Intel Xeon).", "r²SCAN single point with band energies, 2 runs (12 atoms, spin-polarised): 19 s (32 k-points, bands at 9 k-points) and 47 s (256 k-points, bands at 3 k-points) on 4 vCPUs (AMD EPYC).", "r²SCAN+SOC single point with band energies (12 atoms, 32 k-points, bands at 9 k-points): 1.7 min on 4 vCPUs (Intel Xeon).", "r²SCAN+SOC single point with band energies (12 atoms, 32 k-points, with a search for the band edges over many further k-points): 2.0 min on 16 vCPUs (Intel Xeon).", "Together these used 2.1 vCPU-hours."]}}